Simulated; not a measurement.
{"formula": "N2O4", "space_group": "P2_1/c", "property": "electric field gradients and quadrupole couplings", "method": {"name": "r²SCAN+rVV10", "program": "dft", "known_error": "In our tests on 74 crystals, 83 quadrupole couplings of various elements lay typically 10% from the measured ones, and within 25% four times in five, though small ones can be far off."}, "notes": ["The gradients are for atoms at rest. Vzz is the tensor's principal value of largest size. A coupling is the size of eQVzz/h, for the isotope's tabulated quadrupole moment Q (Stone, IAEA, INDC(NDS)-0833, 2021). A site's number counts its element's sites in the structure's order.", "The remaining notes are on the crystal's structure and ground state.", "In a crystal of molecules, the gap in r²SCAN+rVV10 was typically 35 to 45% narrower than by G₀W₀ in our tests."], "values": {"sites": {"N": {"Vzz_1e21_V_per_m2": -3.12, "asymmetry": 0.26, "Vzz_axis": "at 66° to its shortest bond (to O)", "isotope": "14N", "quadrupole_coupling_size_MHz": 1.54, "highest_NQR_line_MHz": 1.26}, "O1": {"Vzz_1e21_V_per_m2": -18.2, "asymmetry": 0.77, "isotope": "17O", "quadrupole_coupling_size_MHz": 11.3, "highest_NQR_line_MHz": 3.09}, "O2": {"Vzz_1e21_V_per_m2": -18.4, "asymmetry": 0.71, "isotope": "17O", "quadrupole_coupling_size_MHz": 11.4, "highest_NQR_line_MHz": 3.16}}}, "structure": {"cell": {"a": 5.824, "b": 4.578, "c": 6.292, "beta": 119.32}, "sites": [["N", "4e", 0.1628, 0.0058, 0.0187], ["O", "4e", 0.2031, 0.687, 0.4151], ["O", "4e", 0.2894, 0.2034, 0.142]], "relaxed_in": "r²SCAN+rVV10", "starting_structure": "a calculated one from the Materials Project"}, "ground_state": {"method": "r²SCAN+rVV10", "program": "dft", "energy_above_hull_meV_per_atom": 0, "magnetic_order": "none"}, "notes_on_the_results": {"notes": ["By Löwdin's projections, N's p orbital along the axis of Vzz holds 1.17 electrons, and the two across it 1.01 each on average. These counts move charge from anions to cations, so they compare only between sites with like neighbours, and to about 0.03 electron. In our tests an imbalance of under 0.2 electron followed the gradient poorly."]}, "run_times": {"this_property": ["r²SCAN+rVV10 single point with electric field gradients (12 atoms, 240 k-points): 5 s on 16 vCPUs (AMD EPYC).", "r²SCAN+rVV10 single point (12 atoms, 240 k-points): 7 s on 16 vCPUs (AMD EPYC).", "Together these used 3.2 vCPU-minutes."]}}